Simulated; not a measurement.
{"property": "adsorption energy", "adsorbate": "SiHCl3", "adsorbate_name": "trichlorosilane", "adsorbate_formula": "HCl3Si", "surface": "bare Rh(111)", "series": ["Adsorption of the chlorosilanes on bare Rh(111), changing the number of Cl", "Adsorption of SiHCl3 on the close-packed faces of bare metals, changing the metal"], "definition": "The energy of the slab with one adsorbate, less those of the relaxed clean slab and the free adsorbate, so that a negative one means binding. It has no zero-point, thermal or spin–orbit term.", "method": "Plane-wave PAW DFT in our DFT code, with a dipole correction and Gaussian smearing of 0.2 eV, extrapolated to none. r²SCAN+rVV10 relaxed the slabs at a cutoff of 570 eV with a shifted 2×2 mesh, and their energies are single points with a Γ-centred 3×3 mesh. rev-vdW-DF2 and vdW-DF2 each relaxed the lowest structure and its references again, with no search of its own (so a looser form may be lower in it) and with the slab scaled to its own lattice, at 510 eV (570 for vdW-DF2). VASP 6.6.1 repeated the main single points at 600 eV, from two starts of the spins and with a free moment. Its slabs had real-space projectors, and each of their starts began with a rough run in RPBE. The free adsorbate is in a box, at Γ with 0.01 eV of smearing. Our DFT code's cutoffs are the middle of a smooth edge, and its single points have its search for lower electronic states. The slab's runs have no spin, though r²SCAN+rVV10 would lower the clean one's free energy at this smearing by 0.10 eV by making it magnetic, which is probably an artefact.", "slab": "The slab was cut from the bulk crystal, with 4 atomic layers. The lowest 2 are held at the bulk's places. Its cell has 64 Rh, and one adsorbate on one side, which is 1.01 per nm².", "search": "The learned potential PET-MAD with D3 and another learned potential proposed poses from 208 starts and 48 further moves. DFT took a few steps in 15 trials, and went on to relax 7. The search was for the whole molecule, and didn't look for its reactions, whose products may lie much lower. Starts were put in contact, so a barrier may lie between the gas and a structure here.", "known_errors": "Against 16 measured energies of NH₃ and small organic molecules on Cu, Ag, Au and Pt, r²SCAN+rVV10 failed our check. It missed them by 0.22 eV on average (31% of their mean), always binding too strongly, and changes between like cases by 0.22 eV (42%). The other methods' errors in the energies were 11% in rev-vdW-DF2, 34% in vdW-DF2 and 55% in RPBE (4 cases). None of those adsorbates had Cl or Si. Against the RPA on its own structures, on Cu, Ru, Mo and TiN, r²SCAN+rVV10 bound molecules more strongly by 0.42 eV on average (44%, in 38 cases), and atoms and radicals by 0.45 eV (12%, in 17). rev-vdW-DF2 did so by 21% and 13%. In 70 random cases, two searches that were at least as thorough as this one differed by over 0.05 eV in five (by up to 1.2 eV, or about 50%), and in a sixth only one of them found a minimum with the molecule whole. So a lower structure is missed in a few per cent or more. In 25 cases, 1.3 to 2 times the area moved the energy by 0.02 eV on average (1%), and 0.19 at most. On ten metallic faces two more held layers moved CO's and O's energies by 0.06 eV on average (2%), and by 0.13 at most.", "doubts": ["Some of these results are doubtful; see the notes after them."], "adsorption_energy_eV": {"r²SCAN+rVV10": -0.76, "rev-vdW-DF2": -0.54, "vdW-DF2": -0.44, "r²SCAN+rVV10 in VASP": null}, "why_null": {"r²SCAN+rVV10 in VASP": "VASP's clean slab ended magnetic, and so in another state."}, "agreement": "The 3 functionals agree on the sign. They span 0.32 eV, or 42% of r²SCAN+rVV10's value.", "lower_product_from_another_start": {"about": "So in r²SCAN+rVV10 the whole adsorbate is at best metastable. The barrier to this wasn't calculated and may be high, and other products may lie lower.", "binding": "It is split into Cl2Si (bonded to the surface's Rh), H (bonded to the surface's Rh) and Cl (bonded to the surface's Rh). Within the adsorbate 1 Si–H and 1 Si–Cl bonds opened.", "energy_from_the_same_zero_eV": {"r²SCAN+rVV10": -3.49, "rev-vdW-DF2": -3.07, "vdW-DF2": -1.79}}, "log10_of_the_desorption_rate_per_s": {"about": "Only an estimate, which takes the binding energy for the barrier. Its prefactor of 1e16 per second is assumed, and could be off by two or three powers of ten. Each 0.1 eV of error in the energy is about another, and r²SCAN+rVV10 mostly binds too strongly, so the true rate is probably higher, and may lie outside the range. A reaction may come first.", "150 °C": {"r²SCAN+rVV10": 7, "range_over_the_functionals": [7, 11]}, "300 °C": {"r²SCAN+rVV10": 9, "range_over_the_functionals": [9, 12]}}, "in_r²SCAN+rVV10": {"geometry": {"about": "A bond here is a distance within 0.4 Å of the sum of two covalent radii, or 0.3 Å with H.", "binding": "3 of its Cl are each bonded to 1 Rh of the surface.", "bonds_to_the_surface": {"adsorbate Cl (which had bonds to 1 Si) to surface Rh": {"ang": [2.77, 2.79, 2.8], "bond_index_ICOBI": [0.09, 0.09, 0.08]}}, "height_of_its_lowest_Cl_over_the_outermost_Rh_ang": 2.79, "its_most_changed_bonds_free_and_adsorbed_ang": {"Si–Cl": [[2.03, 2.04], [2.03, 2.038], [2.03, 2.037]], "Si–H": [[1.466, 1.467]]}, "largest_move_in_the_slab_but_for_H_ang": {"Rh": 0.05}, "shortest_distance_to_its_periodic_images_ang": 7.39}, "parts_of_the_energy_eV": {"straining_the_slab": 0.04, "straining_the_adsorbate": 0.0, "joining_the_two_in_those_shapes": -0.8}, "rVV10's_term_within_the_whole_eV": -0.53, "bader_charges_e": {"net_on_the_adsorbate's_atoms": 0.02, "at_its_closest_bonds_before_and_after": {"adsorbate Cl (which had bonds to 1 Si)": [-0.77, -0.76], "surface Rh": [-0.06, -0.01]}}, "dipole_of_the_free_adsorbate_debye": 0.76, "work_function_clean_and_covered_eV": [5.23, 4.13], "d_band_centre_of_the_clean_site_from_the_fermi_level_eV": {"Rh": -1.91}, "vibrations": {"about": "Harmonic and unscaled. The slab is fixed but for atoms bonded to the adsorbate (unless 6.5 or more times as heavy as their partner), so some modes are partly the slab's. The zero-point change is with all of it fixed. The adsorbed list has only modes with over 12% of their kinetic energy on the adsorbate. Modes against the surface are rough, and those under 100 cm⁻¹ aren't listed.", "free_per_cm": [2303, 805, 803, 595, 593, 489, 250, 173, 173], "adsorbed_per_cm": [2297, 761, 760, 563, 560, 468, 234, 169, 169], "change_of_zero_point_energy_on_adsorption_eV": 0.0}, "structure": {"about": "In Å, from the slab's nearest atom, with z along the outward normal.", "cell_ang": [[10.714, 0.0, 0.0], [-5.357, 9.279, 0.0], [0.0, 0.0, 27.0]], "adsorbate": ["Si -0.01 -1.56 3.44", "H -0.01 -1.54 4.91", "Cl -1.68 -2.53 2.77", "Cl 1.65 -2.53 2.77", "Cl -0.01 0.36 2.75"], "nearest_atoms_of_the_slab": ["Rh 0.00 0.00 0.00", "Rh 1.36 -2.35 0.00", "Rh -1.36 -2.35 0.00", "Rh -1.35 2.31 -0.05", "Rh 1.34 2.31 -0.05", "Rh -4.03 -2.34 -0.05", "Rh -2.69 -4.67 -0.05", "Rh 2.69 -4.67 -0.05", "Rh 4.03 -2.34 -0.05", "Rh -2.70 -0.01 -0.05"]}}, "as_the_other_functionals_relaxed_it": {"rev-vdW-DF2": {"lattice_longer_by_percent": 0.6, "binding": "Its Cl is near enough to the surface's Rh for a long or partial bond.", "distance_from_its_Cl_to_Rh_ang": 2.85}, "vdW-DF2": {"lattice_longer_by_percent": 4.3, "binding": "No atom of it is within bonding distance of the surface, and it has no ordinary hydrogen bond.", "distance_from_its_Cl_to_Rh_ang": 3.5}}, "orbital_levels_from_the_vacuum_eV": {"about": "An empty level within 1.2 eV of the vacuum is left out.", "r²SCAN+rVV10": {"free_adsorbate": {"highest_filled": -8.33}}}, "notes_on_the_results": {"doubts": ["In VASP, the slab with the adsorbate may be in another magnetic state, with a net 0.7 μB against our DFT code's 0.0.", "In VASP, the clean slab may be in another magnetic state, with a net 0.7 μB against our DFT code's 0.0."]}, "runs_below": "They are those on the slab with its adsorbate, and any that ran out of memory. The references' had like inputs, and are left out with their warnings. The first steps were stopped after six on purpose, which our DFT code can call a failure.", "run_times": ["relaxations with a learned potential, and not DFT (69 atoms): 25 s on one shared H100.", "search for poses with the learned potential PET-MAD-S 1.6.0 and D3 (69 atoms): 742 s on 16 vCPUs (AMD EPYC).", "r²SCAN+rVV10 first steps from several poses in our DFT code, 5 runs (69 atoms): 138 to 2,457 s each on 8 vCPUs (AMD EPYC, Intel Xeon).", "r²SCAN+rVV10 relaxation in our DFT code, 6 runs (69 atoms): 194 to 833 s each on 8 vCPUs (AMD EPYC, Intel Xeon).", "r²SCAN+rVV10 forces at displaced structures, for vibrations, in our DFT code (69 atoms): 3,237 s on 8 vCPUs (AMD EPYC).", "r²SCAN+rVV10 single point in our DFT code, 2 runs (69 atoms): 462 to 1,611 s each on 8 vCPUs (AMD EPYC, Intel Xeon).", "rev-vdW-DF2 relaxation in our DFT code, 2 runs (69 atoms): 132 to 198 s each on 8 vCPUs (AMD EPYC).", "rev-vdW-DF2 single point in our DFT code, 2 runs (69 atoms): 88 to 164 s each on 8 vCPUs (AMD EPYC, Intel Xeon).", "vdW-DF2 relaxation in our DFT code, 2 runs (69 atoms): 275 to 406 s each on 8 vCPUs (AMD EPYC).", "vdW-DF2 single point in our DFT code, 2 runs (69 atoms): 84 to 100 s each on 8 vCPUs (AMD EPYC)."]}